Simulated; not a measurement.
{"formula": "CaY4S7", "space_group": "Cm", "property": "lattice thermal conductivity", "of": {"temperature_K": 600}, "method": {"name": "the phonons' Boltzmann equation with three-phonon, four-phonon and isotope scattering, and wave-like tunnelling between branches, on forces from r²SCAN", "program": "The DFT code, phono3py 4.13 and FourPhonon 1.3, with our own scripts for the force constants", "known_error": "In our tests near 300 K, some in PBEsol, crystals that were too anharmonic for this method or had imaginary modes came out at 0.3 to 4 times the measured value."}, "notes": ["The crystal is taken as perfectly ordered, and any mixing of its elements on one kind of site, as in a solid solution, would usually lower the conductivity, and greatly if their masses differ widely.", "An element's sites are numbered in the order in which the structure lists them.", "Wavevectors q are in the reciprocal axes of the conventional cell.", "The remaining notes are on the crystal's structure and ground state.", "The gap in r²SCAN is typically 20 to 30% too narrow, by our tests."], "caution": "Some of these results are doubtful; see the notes after them.", "structure": {"cell": {"a": 12.869, "b": 3.837, "c": 11.657, "beta": 104.87}, "sites": [["Ca", "2a", 0, 0, 0], ["Y", "2a", 0.1199, 0, 0.4189], ["Y", "2a", 0.2278, 0, 0.8439], ["Y", "2a", 0.4252, 0, 0.6193], ["Y", "2a", 0.8138, 0, 0.2283], ["S", "2a", 0.0755, 0, 0.632], ["S", "2a", 0.1613, 0, 0.2073], ["S", "2a", 0.3682, 0, 0.0683], ["S", "2a", 0.4616, 0, 0.3711], ["S", "2a", 0.6067, 0, 0.9023], ["S", "2a", 0.7786, 0, 0.4724], ["S", "2a", 0.8505, 0, 0.7697]], "relaxed_in": "r²SCAN", "starting_structure": "a calculated one from the Alexandria database"}, "values": {"conductivity_W_per_m_K": null}, "ground_state": {"method": "r²SCAN", "program": "dft", "energy_above_hull_meV_per_atom": 27, "magnetic_order": "none"}, "notes_on_the_results": {"notes": ["The conductivity isn't settled, since at 600 K the calculated widths of its phonons are on average 9.4% of their frequencies, and we trust this perturbation theory only up to 8%. Without four-phonon scattering, whose calculated rates are unsure once they are so high, the mean width would be 6.2%. The fitted force constants give no imaginary phonon.", "The solution itself came to 0.90 W/(m K), as a mean over directions. That and the figures below may be far off, and count as no values. In our tests, crystals that were too anharmonic mostly came out at 0.4 to 0.9 times their measured conductivities, but CuI at 4 times. The force constants were fitted to the forces in 142 randomly displaced supercells, with Born charges found by perturbation theory with r²SCAN.", "By direction, the solution came to 0.79 W/(m K) along a, 1.16 along b and 0.77 along c, and its principal values are 0.73, 0.81 and 1.16. The lowest lies 29° from the normal to a and b.", "The heat capacity is 1.75 MJ/(m³ K). In displacements as large as classical thermal motion's, the cubic forces are 25% of the harmonic ones. The strongest bonds set that figure, which says little of a loosely held atom. Over all the modes, most of which carry little heat, the phonons' widths are on average 9.4% of their frequencies, and would be 6.2% without four-phonon scattering. Four-phonon collisions make 21% of the scattering of those that carry the heat.", "Half of the heat is carried by phonons below 74 cm⁻¹, and nine tenths below 199, in a spectrum that reaches 360. Half is carried by free paths of over 2.5 nm, in modes that hold 1.8% of the heat capacity. Half is carried by phonons that are faster than 2.4 km/s, and half by those that live longer than 1.0 ps. These medians follow whichever modes still carry the heat, so more scattering can raise them.", "By frequency, in steps of 50 cm⁻¹ from zero, the shares of the heat are 34, 31, 18, 7, 5 and 3%, with 2% above 300. By branch, counted from the lowest at each wavevector, the first 6 carry 13, 25, 7, 7, 6 and 5%, and the other 30 together 37%.", "These are the 8 modes with the largest shares of the heat on this mesh of 750 wavevectors, each with its number of equivalent wavevectors, its frequency, speed and lifetime, and their joint share: branch 2 at q = (1/5, 1/15, 0), ×4, 27 cm⁻¹, 3.3 km/s, 13 ps, 3.5%; branch 2 at q = (1/5, 0, 0), ×2, 19 cm⁻¹, 3.5 km/s, 14 ps, 2.2%; branch 2 at q = (0, 1/15, 1/5), ×4, 29 cm⁻¹, 3.4 km/s, 7.1 ps, 2.1%; branch 1 at q = (0, 0, 1/5), ×2, 15 cm⁻¹, 2.5 km/s, 20 ps, 1.9%; branch 1 at q = (0, 1/15, 0), ×2, 14 cm⁻¹, 2.5 km/s, 18 ps, 1.7%; branch 2 at q = (0, 0, 1/5), ×2, 18 cm⁻¹, 2.9 km/s, 14 ps, 1.6%; branch 1 at q = (1/5, 0, 0), ×2, 17 cm⁻¹, 3.0 km/s, 12 ps, 1.5%; branch 2 at q = (1/5, 0, −1/5), ×2, 23 cm⁻¹, 3.4 km/s, 8.3 ps, 1.4%. The modes nearest Γ also stand for the longer waves that the mesh misses, so their shares, and those of the lowest frequencies, depend on the mesh. The four-phonon rates are sampled at random, so the lifetime and share of a mode that is scattered mostly that way can be far off.", "It would be 31% higher without four-phonon scattering, the same with one isotope of each element, and the same by relaxation times. Tunnelling between modes gives 44% of it, or 0.40 W/(m K), which is left out of the shares of the heat above. Our own correction for the longest sound waves, which phono3py's mesh samples poorly, gives 5% of the conductivity. In grains of 100 nm, whose walls scatter every phonon, it is 0.85 W/(m K), or 94% as much. That includes 0.40 W/(m K) of tunnelling, which was calculated again with the walls' scattering added to the modes' widths. Of the heat in those grains, tunnelling aside, half is carried below 83 cm⁻¹ and nine tenths below 206, and the lowest three branches carry 40%. With tunnelling, the conductivity within such a grain is 0.74 W/(m K) along a, 1.12 along b and 0.72 along c. Tunnelling isn't calculated again for the mean values without four-phonon scattering and with one isotope of each element, but is held at 0.40 W/(m K).", "By the fitted force constants, the lowest optical mode at Γ is 39 cm⁻¹, with 55% of its kinetic energy on S (44% on S5) and 43% on Y (19% on Y3); and the lowest mode of the waves that double the cell, at the zone-boundary point q = (1, 0, 0), is 28 cm⁻¹, with 57% of its kinetic energy on Y (27% on Y3 and 21% on Y1) and 43% on S (30% on S5). Under 40 cm⁻¹ the fit can be off by tens of cm⁻¹, and can hide a weak instability. A mode can be low because its atoms are heavy, so these shares needn't show which atom is held most loosely.", "At 600 K its phonons are strongly damped. Heat then also shifts their frequencies, which is left out, and can change the value by a third or more.", "A separate calculation of its harmonic spectrum, by frozen waves, found no imaginary mode at its own wavevectors."]}, "run_times": {"this_property": ["Drawing of randomly displaced supercells: 1 s on 4 vCPUs (AMD EPYC).", "r²SCAN single point, 128 runs: from 7 s (60 atoms, 6 k-points) to 23 s (60 atoms, 16 k-points) on 16 vCPUs, summing to 25 min.", "r²SCAN single point, 18 runs (36 atoms, 2×2×2 k-mesh): 16 to 21 s each on 4 vCPUs (AMD EPYC), summing to 5.6 min.", "r²SCAN DFPT permittivity and Born charges with their ground state (12 atoms, 80 k-points, further k-points of its own for the field's response): 29 s on 16 vCPUs (AMD EPYC).", "phono3py and FourPhonon, phonon Boltzmann transport with three-phonon scattering and randomly sampled four-phonon processes, after a fit of force constants to given forces (12 atoms, 750 three-phonon q-points): 11 min on 16 vCPUs (AMD EPYC).", "Together these used 10 vCPU-hours."]}}